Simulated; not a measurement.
{"formula": "Cs4K3Au3O2", "space_group": "Immm", "property": "orbital make-up of the electronic states", "method": {"name": "r²SCAN, with Löwdin's projections of the states", "program": "our DFT code", "known_error": "In our tests on 61 crystals, our DFT code and VASP agreed within 0.05 eV on a centre and 1 point on a share nine times in ten, but another choice of orbitals often changes a share by 10 to 60% of itself, and typically moves a centre by 0.1 eV, or by 0.3 for an early metal's d and 0.7 for a metal's p."}, "notes": ["Our DFT code projects the states on free atoms' orbitals, made orthogonal by Löwdin's method, and our own script averages over energy, so counts and shares are approximate.", "A shell's centre is the mean energy of the middle 80% of its filled states, over all its element's atoms, and its marks are the means around their 10% and 90% points. Its count includes its share of the bonds, so a formally empty shell has one too.", "What a shell has below the lowest energy that is counted, as in the 2s bands of N, O and F, is left out, so its count can be short.", "Energies are from the valence-band top, and states are counted down to −12 eV, or −17 for Cs 5p and K 3p. A shell may have gaps between its marks, so its centre is a mean and needn't be a level. Weight in a distant band can pull a mark far out, and the centre too.", "The shares of the highest filled and the lowest empty state are means over any states that are degenerate with them. Those within 0.3 eV can differ, since a flatter band nearby can outweigh that state.", "The empty d shell of Cs isn't projected on, so the other atoms' shares take in part of that weight.", "These states are calculated without spin–orbit coupling, which would split Au 5d and Cs 5p.", "The remaining notes are on the crystal's structure and ground state.", "In an intermetallic compound, boride, carbide or silicide of a transition metal, the gap in r²SCAN can be too wide as well as too narrow."], "caution": "Some of these results are doubtful; see the notes after them.", "values": {"filled_shells": {"Cs 5p": {"electrons_per_atom": 5.9, "centre_eV": -9.34, "lower_mark_eV": -9.8, "upper_mark_eV": -8.7}, "K 3p": {"electrons_per_atom": 6.0, "centre_eV": -14.52, "lower_mark_eV": -14.8, "upper_mark_eV": -14.0}, "Au 5d": {"electrons_per_atom": 10.0, "centre_eV": -3.54, "lower_mark_eV": -3.7, "upper_mark_eV": -3.4}, "O 2p": {"electrons_per_atom": 5.4, "centre_eV": -0.77, "lower_mark_eV": -1.1, "upper_mark_eV": -0.3}}, "shares_within_0.3_eV_of_the_valence_band_top_percent": {"O 2p": 91, "the rest": 9}, "shares_within_0.3_eV_of_the_conduction_band_bottom_percent": {"O 2p": 4, "the rest": 96}, "shares_of_the_highest_filled_state_percent": {"O 2p": 92, "the rest": 8}, "shares_of_the_lowest_empty_state_percent": {"O 2p": 3, "the rest": 97}}, "structure": {"cell": {"a": 5.283, "b": 5.781, "c": 28.508}, "sites": [["Cs", "4i", 0, 0, 0.1901], ["Cs", "4j", 0.5, 0, 0.4102], ["K", "2a", 0, 0, 0], ["K", "4j", 0.5, 0, 0.0934], ["Au", "2c", 0.5, 0.5, 0], ["Au", "4i", 0, 0, 0.3218], ["O", "4i", 0, 0, 0.0931]], "relaxed_in": "r²SCAN", "starting_structure": "a calculated one from the Alexandria database"}, "ground_state": {"method": "r²SCAN", "program": "our DFT code", "energy_above_hull_meV_per_atom": 47, "magnetic_order": "none"}, "notes_on_the_results": {"notes": ["The highest energy at which Cs 5p holds most of the states is −8.41 eV, and the next band begins 4.65 eV above that. The highest energy at which K 3p holds most of the states is −13.76 eV, and the next band begins 3.85 eV above that.", "The rest of the states lies in shells that aren't named, such as most elements' outer s, or in no orbital, as between the atoms. At the conduction-band bottom it is so large that the named shells are a poor description. Most metals' empty p shells aren't projected on, so their neighbours' counts and shares take in part of that weight.", "The remaining notes are on the crystal's structure and ground state.", "The crystal's relaxation began in space group Imm2 with 12 atoms in the primitive cell, and ended within 0.03 Å of the higher symmetry of space group Immm."]}, "run_times": {"this_property": ["Our DFT code, r²SCAN single point with density of states (12 atoms, 6×6×6 k-mesh, 11×11×11 k-mesh for the density of states): 3.6 min on 16 vCPUs (Intel Xeon)."]}}